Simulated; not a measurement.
{"material": "amorphous SiO₂/largely crystalline HfO₂ with an oxide layer of 50% Ba and 50% Pa", "family": "dipole layers between amorphous silica and largely crystalline hafnia", "design": {"dopant": "Ba", "codopant": "Pa", "share": 50}, "added_cations_1e14_per_cm2": {"Ba": 3.63, "Pa": 3.63}, "method": "Learned potentials made this structure. NEP89 quenched the two films, and PET-MAD relaxed them, and then, with every mass set to 25 u, melted the middle of the stack at 5000 K, held it at 3200 K for 4.5 ps, cooled it to 1400 K in 9 ps and then to 100 K, and relaxed it. r²SCAN at 500 eV (PAW, Γ point, dipole correction) then relaxed it for up to 12 steps, towards 0.12 eV/Å. Atoms tagged 0 stayed where the potentials put them, and those tagged 2 moved as one body. The undoped stacks' and crystalline oxides' values were calculated beforehand in the DFT code, with the same PAW files. A threshold shift is the vacuum step of a blank, which is the same stack with a layer of HfO₂, less this stack's.", "check_against_measurements": "This method missed its check: for six elements, differences between mean shifts were 0.32 V off, where 0.25 was allowed and predicting no change gives 0.44. That supports a large change's direction, and not its size. The other quantities are unchecked. No measured shift was compared for Ba. No measured shift was compared for Pa.", "limits": "There is no silicon channel, gate metal or fixed charge, and the layer was put at the interface by hand. The potentials have no explicit long-range electrostatics. PET-MAD's energies favour large dipoles more than r²SCAN's do, so it probably exaggerates differences between layers. The slab's free faces can set its gap. The melt's height is fixed by an assumed volume for each oxide, which the added thickness mostly repeats.", "note": "This is one small glass. Its step scatters from glass to glass by 0.6 to 1.2 V, depending on the layer, so only the mean of many is a prediction. A state's shares are as the DFT code divides it among the atoms, and another division would give other shares.", "zero_of_the_shifts": "The blank only adds HfO₂ to HfO₂, which should shift nothing, yet its vacuum step lies 0.26 ± 0.05 V from that of the stack with no layer, for an unknown cause. So the zero of these shifts is unsure by about that much, and those from the blank were mostly more negative than the measured ones.", "threshold_shift_of_all_cells_V": {"mean": -0.665, "standard_error": 0.073, "cells": 128, "mean_from_the_stack_with_no_layer": -0.401}, "r2SCAN": {"vacuum_step_hafnia_less_silica_eV": -1.339, "slab_gap_eV": 3.271, "highest_filled_state_shares": {"O": 0.8, "Si": 0.01, "Hf": 0.01, "Ba": 0.02, "Pa": 0.16}, "lowest_empty_state_shares": {"O": 0.12, "Si": 0.0, "Hf": 0.03, "Ba": 0.0, "Pa": 0.84}, "threshold_shift_V": -0.484, "largest_force_left_eV_per_angstrom": 0.456, "dopants": {"Ba": {"effective_coordination_number": 7.14, "oxygen_bond_angstrom": 2.792, "share_of_its_oxygens_on_Si": 0.44, "share_of_its_oxygens_on_Hf": 0.41}, "Pa": {"effective_coordination_number": 4.9, "oxygen_bond_angstrom": 2.163, "share_of_its_oxygens_on_Si": 0.11, "share_of_its_oxygens_on_Hf": 0.58}}, "Si_O_Si_bridges": 44, "oxygens_on_one_Si": 8, "O_O_bonds": 0}, "structure_from_the_learned_potentials": {"cell_angstrom": [10.5, 10.5, 30.0], "elements": "O O Si O O O O O O Si Si Si Si O O Si O Si O O O Si Si O O Si O O Si O O O O Si O Si Si O O Si O O O O O O O O Si O O O Si O O O O Si Si Si Si O Si Si O O O O O Si O O Hf O O Hf O Hf Hf O O O Hf Hf O O Hf O Hf O Hf O O O Hf O Hf O O O O O Hf O O O O O O O O O O O O O O O O Hf O O Hf Hf O O O Hf O O Hf Hf O O O Hf O O Hf Hf O Hf Hf Hf O O O O O O Ba Ba Ba O O O O Pa Ba O O O Pa O Pa Pa", "tags": "1100100101001000111011101110101010011110011010010110010101100001001110102121212121212111222222121111122122221112111121111112112222112222122121221111111111111111111111", "positions_angstrom": [[1.483, 4.679, 14.85], [4.507, 8.39, 10.059], [0.344, 5.976, 6.346], [9.718, 9.804, 5.535], [6.381, 2.481, 10.382], [4.152, 6.838, 8.033], [7.251, 0.693, 5.419], [9.396, 4.459, 11.366], [0.529, 8.757, 7.654], [6.297, 1.013, 11.037], [0.458, 9.596, 9.026], [3.5, 6.407, 6.606], [5.89, 5.434, 12.002], [6.832, 5.11, 6.896], [0.654, 3.058, 8.078], [5.507, 4.121, 6.765], [6.725, 10.429, 9.901], [9.742, 8.56, 11.435], [8.056, 5.594, 9.316], [6.113, 8.684, 8.039], [3.741, 2.7, 10.316], [5.134, 3.411, 9.862], [8.639, 5.778, 10.823], [4.323, 5.068, 6.15], [0.612, 9.034, 12.214], [1.987, 9.525, 11.479], [5.946, 1.716, 15.857], [5.189, 3.599, 8.273], [0.391, 2.106, 9.364], [5.562, 2.706, 5.893], [5.918, 4.534, 13.301], [8.28, 10.356, 7.623], [8.528, 8.901, 12.411], [6.818, 10.139, 8.306], [4.544, 0.043, 5.503], [5.287, 2.818, 16.775], [3.394, 1.809, 11.644], [4.804, 0.914, 11.745], [9.681, 9.332, 9.996], [5.759, 1.071, 6.056], [3.595, 9.379, 7.654], [4.811, 6.695, 12.209], [7.344, 6.11, 11.721], [9.48, 6.137, 7.276], [3.097, 2.612, 13.003], [8.721, 3.647, 7.627], [3.735, 7.748, 5.644], [1.757, 9.127, 9.92], [0.486, 8.895, 6.02], [1.131, 2.918, 10.62], [9.697, 6.987, 11.046], [1.92, 6.02, 6.824], [4.563, 8.34, 8.458], [9.494, 2.067, 10.268], [1.916, 9.595, 5.575], [5.323, 4.815, 10.611], [0.292, 7.362, 5.45], [4.654, 8.205, 11.641], [7.226, 9.683, 12.932], [8.717, 0.44, 6.151], [3.476, 9.358, 6.025], [0.119, 4.393, 5.868], [10.071, 3.192, 6.862], [10.181, 3.039, 11.45], [9.642, 1.796, 6.15], [0.574, 0.648, 8.65], [3.234, 8.778, 12.238], [2.263, 0.619, 11.51], [7.289, 0.742, 12.309], [8.234, 5.179, 7.764], [5.9, 9.025, 12.214], [5.866, 0.78, 7.652], [6.602, 5.837, 23.054], [6.835, 3.362, 19.956], [4.854, 6.951, 22.763], [4.872, 6.568, 20.363], [6.601, 4.464, 24.526], [4.901, 2.684, 20.312], [1.355, 3.174, 24.154], [1.492, 7.328, 18.89], [3.104, 4.464, 24.525], [6.21, 8.161, 20.936], [8.354, 8.424, 24.15], [2.472, 0.971, 18.791], [1.356, 9.679, 22.567], [0.445, 0.814, 18.119], [8.448, 2.261, 20.566], [8.794, 4.251, 18.0], [3.102, 5.837, 23.052], [3.103, 9.714, 24.526], [10.104, 0.591, 23.05], [10.103, 4.467, 24.527], [3.104, 2.023, 24.581], [6.604, 7.273, 24.579], [1.583, 8.139, 20.679], [1.355, 4.428, 22.57], [3.124, 4.112, 18.015], [10.214, 3.194, 20.191], [7.821, 9.408, 19.5], [1.53, 9.968, 19.847], [3.899, 3.463, 16.142], [8.352, 4.429, 22.571], [8.354, 3.173, 24.154], [4.534, 8.097, 15.794], [10.104, 2.025, 24.578], [3.103, 7.273, 24.576], [4.854, 1.702, 22.764], [10.104, 7.276, 24.578], [5.574, 6.793, 18.498], [5.24, 9.582, 18.17], [8.346, 6.688, 18.8], [8.352, 9.678, 22.566], [9.48, 10.169, 15.369], [9.809, 0.752, 21.041], [6.526, 1.025, 20.902], [3.738, 8.335, 20.055], [8.353, 6.953, 22.762], [2.755, 10.208, 17.248], [8.705, 1.499, 18.779], [5.565, 9.826, 20.081], [4.687, 4.606, 19.466], [2.859, 6.01, 20.954], [9.784, 10.149, 19.383], [6.603, 0.588, 23.053], [9.95, 8.833, 17.736], [4.627, 2.282, 18.256], [10.103, 9.717, 24.52], [1.355, 8.424, 24.15], [4.853, 9.675, 22.569], [1.355, 1.705, 22.763], [8.16, 7.632, 20.525], [1.136, 4.533, 20.484], [4.854, 4.426, 22.568], [6.604, 2.023, 24.58], [6.604, 9.714, 24.525], [4.854, 8.421, 24.152], [10.311, 5.908, 20.977], [8.353, 1.704, 22.762], [3.103, 0.588, 23.054], [7.04, 5.015, 18.701], [1.353, 6.953, 22.761], [10.217, 2.85, 17.916], [10.103, 5.839, 23.054], [4.854, 3.172, 24.152], [1.913, 2.534, 17.473], [1.507, 7.951, 16.217], [3.952, 0.772, 20.326], [3.216, 5.95, 17.248], [10.058, 8.459, 20.619], [1.811, 0.736, 14.699], [7.421, 8.729, 16.748], [3.925, 5.704, 14.671], [7.884, 2.796, 14.473], [10.149, 2.589, 15.931], [6.907, 9.742, 14.461], [6.778, 5.838, 20.854], [1.068, 4.665, 18.408], [0.026, 6.665, 17.459], [4.443, 0.029, 14.635], [2.733, 3.068, 19.974], [6.235, 4.104, 17.077], [10.299, 2.642, 12.994], [1.475, 2.773, 14.653], [9.278, 6.588, 16.06], [3.67, 8.055, 17.597], [0.678, 9.966, 16.163]]}, "structure_after_r2SCAN": {"cell_angstrom": [10.5, 10.5, 30.0], "elements": "O O Si O O O O O O Si Si Si Si O O Si O Si O O O Si Si O O Si O O Si O O O O Si O Si Si O O Si O O O O O O O O Si O O O Si O O O O Si Si Si Si O Si Si O O O O O Si O O Hf O O Hf O Hf Hf O O O Hf Hf O O Hf O Hf O Hf O O O Hf O Hf O O O O O Hf O O O O O O O O O O O O O O O O Hf O O Hf Hf O O O Hf O O Hf Hf O O O Hf O O Hf Hf O Hf Hf Hf O O O O O O Ba Ba Ba O O O O Pa Ba O O O Pa O Pa Pa", "tags": "1100100101001000111011101110101010011110011010010110010101100001001110102121212121212111222222121111122122221112111121111112112222112222122121221111111111111111111111", "positions_angstrom": [[1.05, 4.132, 15.233], [4.465, 8.397, 10.045], [0.344, 5.976, 6.346], [9.718, 9.804, 5.535], [6.347, 2.433, 10.41], [4.152, 6.838, 8.033], [7.251, 0.693, 5.419], [9.335, 4.422, 11.359], [0.529, 8.757, 7.654], [6.259, 0.958, 11.072], [0.458, 9.596, 9.026], [3.5, 6.407, 6.606], [5.85, 5.427, 11.969], [6.832, 5.11, 6.896], [0.654, 3.058, 8.078], [5.507, 4.121, 6.765], [6.706, 10.406, 9.902], [9.705, 8.519, 11.382], [8.036, 5.586, 9.31], [6.113, 8.684, 8.039], [3.713, 2.675, 10.289], [5.127, 3.372, 9.858], [8.607, 5.758, 10.82], [4.323, 5.068, 6.15], [0.573, 8.981, 12.167], [1.95, 9.499, 11.46], [5.939, 1.459, 15.327], [5.189, 3.599, 8.273], [0.363, 2.099, 9.345], [5.562, 2.706, 5.893], [5.815, 4.509, 13.251], [8.28, 10.356, 7.623], [8.445, 8.823, 12.283], [6.818, 10.139, 8.306], [4.544, 0.043, 5.503], [5.126, 2.39, 16.278], [3.353, 1.775, 11.612], [4.748, 0.888, 11.752], [9.667, 9.313, 9.957], [5.759, 1.071, 6.056], [3.595, 9.379, 7.654], [4.735, 6.654, 12.149], [7.318, 6.086, 11.728], [9.48, 6.137, 7.276], [2.928, 2.611, 12.924], [8.721, 3.647, 7.627], [3.735, 7.748, 5.644], [1.746, 9.099, 9.9], [0.486, 8.895, 6.02], [1.065, 2.915, 10.611], [9.694, 6.941, 11.007], [1.92, 6.02, 6.824], [4.563, 8.34, 8.458], [9.439, 2.048, 10.198], [1.916, 9.595, 5.575], [5.318, 4.791, 10.576], [0.292, 7.362, 5.45], [4.602, 8.172, 11.616], [7.19, 9.59, 12.915], [8.717, 0.44, 6.151], [3.476, 9.358, 6.025], [0.119, 4.393, 5.868], [10.071, 3.192, 6.862], [10.096, 2.995, 11.41], [9.642, 1.796, 6.15], [0.574, 0.648, 8.65], [3.181, 8.736, 12.218], [2.216, 0.592, 11.45], [7.241, 0.652, 12.334], [8.234, 5.179, 7.764], [5.832, 8.997, 12.184], [5.866, 0.78, 7.652], [6.423, 4.994, 22.656], [6.698, 2.554, 19.492], [4.674, 6.107, 22.366], [4.712, 5.785, 20.008], [6.422, 3.621, 24.129], [4.761, 1.911, 19.796], [1.176, 2.33, 23.757], [1.397, 6.602, 18.423], [2.925, 3.621, 24.127], [6.101, 7.358, 20.58], [8.175, 7.58, 23.752], [2.289, 0.199, 18.407], [1.177, 8.836, 22.17], [0.295, -0.006, 17.697], [8.242, 1.37, 20.178], [8.54, 3.36, 17.431], [2.923, 4.994, 22.654], [2.924, 8.871, 24.128], [9.924, -0.253, 22.652], [9.924, 3.624, 24.129], [2.924, 1.18, 24.183], [6.424, 6.43, 24.181], [1.436, 7.299, 20.232], [1.176, 3.585, 22.173], [2.916, 3.416, 17.623], [9.983, 2.387, 19.777], [7.7, 8.556, 19.079], [1.409, 9.181, 19.462], [3.652, 2.878, 15.706], [8.172, 3.585, 22.174], [8.175, 2.33, 23.756], [4.437, 7.372, 15.458], [9.924, 1.182, 24.181], [2.923, 6.43, 24.179], [4.674, 0.859, 22.366], [9.924, 6.433, 24.18], [5.416, 6.074, 18.163], [5.202, 8.836, 17.713], [8.24, 5.829, 18.416], [8.173, 8.835, 22.168], [9.482, 9.088, 14.795], [9.641, -0.097, 20.627], [6.406, 0.195, 20.511], [3.655, 7.567, 19.618], [8.174, 6.11, 22.365], [2.636, 9.467, 16.867], [8.547, 0.647, 18.38], [5.517, 9.003, 19.627], [4.49, 3.865, 19.11], [2.664, 5.252, 20.557], [9.655, 9.29, 18.949], [6.424, -0.256, 22.656], [9.894, 8.017, 17.264], [4.533, 1.704, 17.723], [9.924, 8.873, 24.122], [1.175, 7.58, 23.753], [4.674, 8.832, 22.172], [1.176, 0.862, 22.366], [8.036, 6.786, 20.133], [0.924, 3.698, 20.099], [4.675, 3.583, 22.171], [6.425, 1.18, 24.182], [6.425, 8.871, 24.128], [4.675, 7.578, 23.755], [10.123, 5.084, 20.591], [8.174, 0.861, 22.365], [2.924, -0.256, 22.657], [6.907, 4.278, 18.329], [1.174, 6.11, 22.364], [9.999, 2.013, 17.56], [9.923, 4.996, 22.657], [4.675, 2.329, 23.754], [1.738, 1.786, 17.051], [1.423, 7.19, 15.712], [3.91, -0.008, 19.736], [3.052, 5.255, 16.901], [9.925, 7.632, 20.208], [1.724, 0.234, 14.406], [7.374, 7.778, 16.278], [3.477, 5.212, 14.237], [7.86, 3.171, 14.538], [9.974, 1.664, 15.596], [6.859, 9.452, 14.432], [6.621, 5.017, 20.453], [0.885, 3.909, 18.076], [0.091, 5.832, 16.819], [4.405, -0.459, 14.656], [2.561, 2.243, 19.546], [5.948, 3.747, 16.631], [10.207, 2.544, 12.93], [1.324, 2.245, 14.581], [9.111, 5.702, 15.597], [3.616, 7.319, 17.261], [0.584, 9.253, 15.722]]}, "run_times": ["melt and quench of 2 cells with the learned potential PET-MAD, 64 runs (166 atoms): 2,533 to 7,048 s each on 4 vCPUs (AMD EPYC, Intel Xeon).", "r²SCAN relaxation, 128 runs (166 atoms): 292 to 1,799 s each on 16 vCPUs (AMD EPYC, Intel Xeon).", "HSE06 single point, 4 runs (166 atoms): 450 to 884 s each on 16 vCPUs (AMD EPYC, Intel Xeon)."]}